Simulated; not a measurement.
{"step": "CF3CHO* → CF3CO* + H*", "covered_by": "I*, 3 in the cell, or 2.9 a nm²", "face": "Ir(111)", "about": "Part of a network of reactions for the thermal atomic layer deposition of Ir on itself. The slab was cut from the crystal at rev-vdW-DF2's lattice (a = 3.859 Å), and is 11.1 Å thick, with its lowest 67% of atoms held. In rev-vdW-DF2's tests of this slab with Cl, CO and an adatom, a finer k-mesh than the energies' moved an energy of adsorption by up to 0.02 eV (1.0%), a wider cell (where the site was the same) by 0.05 eV (2.3%), and more held layers by 0.06 eV (2.9%), where the percentages are of those energies' mean size.", "method": "Plane-wave PAW DFT in our DFT code. rev-vdW-DF2 made the structures and vibrations, from starts that learned potentials proposed, and r²SCAN+rVV10, optB88-vdW and RPBE are single points on those structures. optB88-vdW is close kin to rev-vdW-DF2, so their agreement shows little. RPBE has no dispersion, so it binds large fragments too weakly, to the slab and to each other. A star marks what is adsorbed. Energies are electronic, with no zero-point energy unless they say so. PET-MAD ran with D3 dispersion. The slab is Ir96, with its lowest 64 atoms held, in a cell of 1.03 nm² by 27.5 Å, with a dipole correction. Its k-mesh is 2×2 shifted for structures and 3×3 shifted for energies, which are extrapolated from a Gaussian smearing of 0.2 eV. Each energy had a search for lower electronic states. rev-vdW-DF2's also tested for a magnet, and the other methods have spin only where it found one. In a bond or a structure the slab's atoms are marked (s) and the layer's (l), and z is from the slab's highest atom under the layer alone. Atoms count as bonded within 1.22 times the sum of their covalent radii plus 0.1 Å, and hollows of different stacking aren't told apart. Wavenumbers are with the slab held still, so by the reduced mass the stretch of a bond to one of its atoms is too low, by up to about half where that atom is much the lighter. The layer is held still too, so the stretch of a heavy atom's bond to one of its light atoms can be several times too low. The layer's copies are spectators, and whatever the equation names is added to them. Every structure has that same count, which stay whole on the slab but are arranged anew, and its energy is taken against the layer alone, as its own search arranged it, which needn't be the lowest way. What is added can squeeze the spectators into the rest of a small cell, which can cost more than on a wide face at this coverage. Only a metal atom that is added, bare or in a complex, may bond to spectators, and not if one of its ligands is their like. Any other bond to one counts as another species, and so as another step. Whether such a layer would form, or last at a process's temperature, isn't tested here. Each reactant and product is at its lowest found, in a cell of its own with the whole layer.", "the_layer_alone_in_rev-vdW-DF2": {"copies_by_their_bonds": {"I to 3 Ir": 3}}, "search": "The learned potential PET-MAD began 18 scans and 40 guesses with the bonds half made, tried tops in 64 further arrangements of the spectators, and refined the lowest. DFT tried 4 of its lowest paths, and a lower one may exist. Moves between sites, of the spectators too, are taken to be faster than the step.", "known_errors": ["Against 15 barriers of small molecules on Ru, Rh, Ir and NiAl, derived from measurements (three are those of functionals that match molecular beams, one of them RPBE), the mean absolute error was 0.41 eV (46% of the mean size) in rev-vdW-DF2, 0.50 (55%) in r²SCAN+rVV10, 0.35 (39%) in optB88-vdW and 0.16 (18%) in RPBE. On average rev-vdW-DF2 put the 7 from the gas 0.56 eV (77%) too low, the 5 splittings on the surface 0.29 eV (31%) too low and the 3 recombinations 0.28 eV (22%) too high. In rev-vdW-DF2, 29 differences between them of over 0.2 eV (0.87 on average) were 58% off, and 86% had the right sign. So rev-vdW-DF2 missed our pass mark (0.2 eV and 25%, with differences under 50% off and 85% right in sign). RPBE met it. Trends between faces are barely tested. No measured case had a halogen, a precursor or a large ligand, or was on Mo or a silicide.", "That check is of clean faces. Among spectators only two values were checked, water's binding among O on Ru and CO's barrier to burning among O on Rh (with 0.44 of a layer, against the measured 0.5), and the mean absolute error was 0.18 eV (20% of the mean size) in rev-vdW-DF2, 0.33 (37%) in r²SCAN+rVV10, 0.18 (21%) in optB88-vdW and 0.27 (30%) in RPBE. These are too few for a pass.", "A lower arrangement may exist. A fragment that is no step's reactant has seldom had such a start.", "It found one for 1 of the 2 that had none.", "In 14 random cases with no spin in the narrower cells, VASP's r²SCAN+rVV10 gave the saddles' heights over their two ends within 0.008 eV of this program's on average (1.0% of their mean size), and 0.04 eV at worst."], "outcome": "On the lowest proposed path DFT couldn't converge this step's saddle, so the barrier is only an estimate, which may be too high or too low. The top is no stationary point: DFT relaxed it with its reacting coordinates held where PET-MAD's path was highest, and with springs on any other bond within the adsorbate that was about to part. ", "top_above_the_reactants_eV": {"clean": {"rev-vdW-DF2": 0.18, "r²SCAN+rVV10": 0.22, "optB88-vdW": 0.22, "RPBE": 0.09}}, "top_above_the_free_molecule_eV": {"clean": {"rev-vdW-DF2": -0.95, "r²SCAN+rVV10": -1.28, "optB88-vdW": -0.93, "RPBE": 0.07}}, "top_above_the_products_eV": {"clean": {"rev-vdW-DF2": 0.71, "r²SCAN+rVV10": 0.8, "optB88-vdW": 0.72, "RPBE": 0.79}}, "reaction_energy_eV": {"covered": {"rev-vdW-DF2": -0.51, "r²SCAN+rVV10": -0.58, "optB88-vdW": -0.44, "RPBE": -0.42, "range": "0.16 eV, 33% of their mean size (0.14 eV without RPBE)", "signs": "agree"}, "clean": {"rev-vdW-DF2": -0.53, "r²SCAN+rVV10": -0.58, "optB88-vdW": -0.51, "RPBE": -0.7}}, "in_rev-vdW-DF2": {"apart": {"CF3CHO*": "O to 1 Ir; C to 1 Ir", "H*": "H to 1 Ir", "CF3CO*": "O to 1 Ir; C to 2 Ir"}, "at_the_top": {"bonds_to_the_slab_Å": {"O1–Ir(s)": [2.09], "C2–Ir(s)": [2.1, 2.39], "H3–Ir(s)": [1.69]}, "own_bonds_Å": {"O1–C2": 1.32, "C2–C4": 1.55, "C4–F5": 1.35, "C4–F6": 1.36, "C4–F7": 1.35}, "bader_charges_e": {"O1": -0.99, "C2": 0.54, "H3": -0.03, "C4": 1.76, "F5": -0.64, "F7": -0.63}, "work_function_eV": {"the_layer_alone": 4.5, "with_it": 4.82}, "wavenumbers_cm-1": "190i 47 73 101 132 190 252 302 399 476 486 543 614 707 775 862 1074 1104 1143 1183 1825", "to_the_nearest_spectators_Å": ["O1–I(l) 3.42", "O1–I(l) 3.57", "F7–I(l) 4.09"]}}, "notes": ["On the clean face, the saddle's mode hardly changes the reacting C–H distance, so it's mainly another motion, such as a turn, a slide or an approach to the slab."], "doubts": ["The barrier to getting through the layer from the gas has no estimate here, and may be what limits this step."], "run_times": ["a search for a fragment's layers with the learned potential PET-MAD (106 atoms): 1,643 s on 16 vCPUs (AMD EPYC).", "anneals by molecular dynamics, and relaxations with a learned potential, and not DFT (99 atoms): 94 s on one shared H100.", "relaxations with a learned potential, and not DFT (99 atoms): 1 s on one shared H100.", "rev-vdW-DF2 relaxation of a slab in our DFT code, 4 runs (99 atoms): 97 to 131 s each on 16 vCPUs (AMD EPYC, Intel Xeon).", "rev-vdW-DF2 single point on a slab in our DFT code, with a search for lower electronic states, 3 runs (99 to 106 atoms): 75 to 735 s each on 16 vCPUs (AMD EPYC, Intel Xeon).", "a search for a fragment's poses with the learned potential PET-MAD (103 atoms): 767 s on 16 vCPUs (AMD EPYC).", "a search for a step's saddles with the learned potential PET-MAD, 2 runs (103 to 106 atoms): 964 to 1,490 s each on 16 vCPUs (AMD EPYC).", "a search for a fragment's poses among spectators with the learned potential PET-MAD (106 atoms): 457 s on 16 vCPUs (Intel Xeon).", "rev-vdW-DF2 search for a saddle and its ends in our DFT code, with the learned potential PET-MAD choosing the steps (106 atoms): 3,983 s on 16 vCPUs (AMD EPYC).", "r²SCAN+rVV10 single point on a slab in our DFT code, with a search for lower electronic states, 2 runs (99 to 106 atoms): 286 to 385 s each on 16 vCPUs (AMD EPYC, Intel Xeon).", "optB88-vdW single point on a slab in our DFT code, with a search for lower electronic states, 2 runs (99 to 106 atoms): 90 to 122 s each on 16 vCPUs (AMD EPYC, Intel Xeon).", "RPBE single point on a slab in our DFT code, with a search for lower electronic states, 2 runs (99 to 106 atoms): 61 to 70 s each on 16 vCPUs (AMD EPYC, Intel Xeon).", "rev-vdW-DF2 force constants of an adsorbate by finite differences in our DFT code, 2 runs (106 atoms): 613 to 662 s each on 16 vCPUs (AMD EPYC)."]}